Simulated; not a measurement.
{"formula": "V2NiRh3", "space_group": "Cmmm", "property": "orbital make-up of the electronic states", "method": {"name": "r²SCAN, with Löwdin's projections of the states", "program": "our DFT code", "known_error": "In our tests on 61 crystals, our DFT code and VASP agreed within 0.05 eV on a centre and 1 point on a share nine times in ten, but another choice of orbitals often changes a share by 10 to 60% of itself, and typically moves a centre by 0.1 eV, or by 0.3 for an early metal's d and 0.7 for a metal's p."}, "notes": ["Our DFT code projects the states on free atoms' orbitals, made orthogonal by Löwdin's method, and our own script averages over energy, so counts and shares are approximate.", "A shell's centre is the mean energy of the middle 80% of its filled states, over all its element's atoms, and its marks are the means around their 10% and 90% points. Its count includes its share of the bonds, so a formally empty shell has one too.", "Energies are from the Fermi level, and states are counted down to −12 eV, or −17 for V 3d. A shell may have gaps between its marks, so its centre is a mean and needn't be a level. Weight in a distant band can pull a mark far out, and the centre too.", "Densities of states are of both spins, and are converged to about 5%, except beside narrow peaks and in dips. Those at the Fermi level are averaged over about 0.1 eV, so beside a steep edge they take in its tail.", "The rest of the states lies in shells that aren't named, such as most elements' outer s, or in no orbital, as between the atoms. Most metals' empty p shells aren't projected on, so their neighbours' counts and shares take in part of that weight.", "The remaining notes are on the crystal's structure and ground state.", "r²SCAN can give a metal moments that are too large, or that the real one lacks, and can choose the wrong order."], "values": {"filled_shells": {"V 3d": {"electrons_per_atom": 3.8, "centre_eV": -2.43, "lower_mark_eV": -5.0, "upper_mark_eV": -0.4}, "Ni 3d": {"electrons_per_atom": 8.8, "centre_eV": -2.11, "lower_mark_eV": -4.2, "upper_mark_eV": -0.9}, "Rh 4d": {"electrons_per_atom": 8.3, "centre_eV": -3.34, "lower_mark_eV": -5.2, "upper_mark_eV": -1.1}}, "states_at_the_fermi_level_per_eV_per_atom": 0.73, "mean_states_per_eV_per_atom_in_ranges_from_the_fermi_level": {"−1.5 to 0 eV": 1.09, "−0.3 to 0 eV": 0.68, "0 to 0.3 eV": 0.71, "0 to 1.5 eV": 1.31}, "shares_at_the_fermi_level_percent": {"V 3d": 44, "Rh 4d": 30, "Ni 3d": 16, "the rest": 10}, "states_at_the_fermi_level_per_eV_per_atom_of_its_element": {"V 3d": 0.98, "Ni 3d": 0.7, "Rh 4d": 0.44}}, "structure": {"cell": {"a": 3.816, "b": 11.431, "c": 3.57}, "sites": [["V", "4i", 0, 0.3386, 0], ["Ni", "2a", 0, 0, 0], ["Rh", "2c", 0.5, 0, 0.5], ["Rh", "4j", 0, 0.1662, 0.5]], "relaxed_in": "r²SCAN", "starting_structure": "a calculated one from the Alexandria database"}, "ground_state": {"method": "r²SCAN", "program": "our DFT code", "energy_above_hull_meV_per_atom": 5, "magnetic_order": "ferrimagnetic"}, "notes_on_the_results": {"notes": ["Within 1.5 eV of the Fermi level the density of states, per eV and atom and averaged over about 0.1 eV, is highest (1.82) at +0.75 eV. Within 1.5 eV of the Fermi level it is lowest (0.64) at −0.20 eV."]}, "run_times": {"this_property": ["Our DFT code, r²SCAN single point with density of states (6 atoms, 10×10×10 k-mesh, 18×18×18 k-mesh for the density of states, spin-polarised): 62 s on 16 vCPUs (AMD EPYC)."]}}